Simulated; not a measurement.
{"formula": "Sc5Cu2Te", "space_group": "I4/mcm", "property": "plasma frequency and Fermi velocity", "method": {"name": "r²SCAN", "program": "The DFT code and BoltzTraP2 26.3.1", "known_error": "In our tests on 28 metals, its plasma frequencies missed the measured ones by 13% in the median and were mostly too high, most of all in the magnets Fe and FeSn, at 1.7 and 2.6 times the measured."}, "notes": ["BoltzTraP2 interpolated the bands from 3165 irreducible k-points. The sums over the Fermi surface are at 300 K, without spin–orbit coupling. The plasma frequency is Drude's, unscreened. All electrons are taken to have one mean free path λ, which isn't calculated. Correlations that make electrons heavier are left out."], "structure": {"cell": {"a": 7.422, "c": 11.887}, "sites": [["Sc", "4c", 0, 0, 0], ["Sc", "16l", 0.1539, 0.6539, 0.1383], ["Cu", "8h", 0.3672, 0.8672, 0], ["Te", "4a", 0, 0, 0.25]], "relaxed_in": "r²SCAN", "starting_structure": "a calculated one from the Alexandria database"}, "values": {"plasma_frequency_eV": 1.52, "rms_fermi_velocity_1e5_m_per_s": 2.28, "resistivity_times_mean_free_path_1e-16_ohm_m2": 52.8, "lowest_plasma_frequency_eV": 1.02, "highest_plasma_frequency_eV": 2.21, "resistivity_times_mean_free_path_along_best_axis_1e-16_ohm_m2": 27.2, "resistivity_times_mean_free_path_along_worst_axis_1e-16_ohm_m2": 99.8}, "ground_state": {"method": "r²SCAN", "program": "dft", "energy_above_hull_meV_per_atom": 2, "magnetic_order": "none"}, "notes_on_the_results": {"notes": ["The plasma frequency is 1.02 eV in the ab plane and 2.21 along c, with a root mean square of 1.52. On their own k-mesh, these sums have 0.35 states per eV and atom at the Fermi level.", "The resistivity times λ is 99.8 × 10⁻¹⁶ Ω m² in the ab plane and 27.2 along c, with a harmonic mean of 52.8."]}, "run_times": {"this_property": ["r²SCAN single point with band energies, 15 runs (16 atoms, 128 k-points): from 10 s (bands at 30 k-points) to 69 s (bands at 791 k-points) on 16 vCPUs (AMD EPYC), summing to 12 min.", "BoltzTraP2, band interpolation and Boltzmann transport, 5 runs (16 atoms, 12 bands): from 4 s (30 irreducible k-points) to 13 s (1,183 irreducible k-points) on 4 vCPUs (AMD EPYC), summing to 31 s.", "BoltzTraP2, band interpolation and Boltzmann transport (16 atoms, 12 bands, 3,165 irreducible k-points): 64 s on 32 vCPUs (AMD EPYC).", "Together these used 3.7 vCPU-hours."]}}